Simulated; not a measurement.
{"fragment": "NiCp(NO)", "formula": "NiC5H5NO", "covered_by": "H*, 10 in the cell, or 10.7 a nm²", "abbreviations": {"Cp": "cyclopentadienyl, C5H5"}, "face": "NiAl(110)", "about": "Part of a network of reactions for the thermal atomic layer deposition of NiAl on itself. The slab was cut from the crystal at rev-vdW-DF2's lattice (a = 2.881 Å), and is 6.2 Å thick, with its lowest 50% of atoms held and Al and Ni outermost. In rev-vdW-DF2 it had the lowest surface energy of 8 endings of 5 low-index faces that aren't polar, each in its smallest cell, at chemical potentials midway between those of the film's equilibria with its two neighbouring solids. In rev-vdW-DF2's tests of this slab with Cl, CO and an adatom, a finer k-mesh than the energies' moved an energy of adsorption by up to 0.02 eV (1.2%), a wider cell (where the site was the same) by 0.01 eV (1.1%), and more held layers by 0.04 eV (2.9%), where the percentages are of those energies' mean size.", "method": "Plane-wave PAW DFT in our DFT code. rev-vdW-DF2 made the structures and vibrations, from starts that learned potentials proposed, and r²SCAN+rVV10, optB88-vdW and RPBE are single points on those structures. optB88-vdW is close kin to rev-vdW-DF2, so their agreement shows little. RPBE has no dispersion, so it binds large fragments too weakly, to the slab and to each other. A star marks what is adsorbed. Energies are electronic, with no zero-point energy unless they say so. PET-MAD ran with D3 dispersion. The slab is Al32Ni32, with its lowest 32 atoms held, in a cell of 0.94 nm² by 25 Å, with a dipole correction. Its k-mesh is 2×2 shifted for structures and 3×3 for energies, which are extrapolated from a Gaussian smearing of 0.2 eV. Each energy had a search for lower electronic states. rev-vdW-DF2's also tested for a magnet, and the other methods have spin only where it found one. In a bond or a structure the slab's atoms are marked (s) and the layer's (l), and z is from the slab's highest atom under the layer alone. Atoms count as bonded within 1.22 times the sum of their covalent radii plus 0.1 Å, and hollows of different stacking aren't told apart. Wavenumbers are with the slab held still, so by the reduced mass the stretch of a bond to one of its atoms is too low, by up to about half where that atom is much the lighter. The layer is held still too, so the stretch of a heavy atom's bond to one of its light atoms can be several times too low. The layer's copies are spectators, and whatever the equation names is added to them. Every structure has that same count, which stay whole on the slab but are arranged anew, and its energy is taken against the layer alone, as its own search arranged it, which needn't be the lowest way. What is added can squeeze the spectators into the rest of a small cell, which can cost more than on a wide face at this coverage. Only a metal atom that is added, bare or in a complex, may bond to spectators, and not if one of its ligands is their like. Any other bond to one counts as another species, and so as another step. Whether such a layer would form, or last at a process's temperature, isn't tested here.", "the_layer_alone_in_rev-vdW-DF2": {"copies_by_their_bonds": {"H to 1 Al and 2 Ni": 6, "H to 1 Al and 1 Ni": 4}}, "known_errors": ["Against 9 binding energies of H, O and small molecules on Ru, Rh and Ir, derived from measurements, the mean absolute error was 0.33 eV (29% of the mean size) in rev-vdW-DF2, 0.49 (43%) in r²SCAN+rVV10, 0.33 (29%) in optB88-vdW and 0.29 (25%) in RPBE. In rev-vdW-DF2, all of them were too strong. RPBE's error is mostly that of NH₃ and two alkanes, which it binds too weakly or not at all. In rev-vdW-DF2, 7 differences between them of over 0.2 eV (0.61 on average) were 25% off, and 100% had the right sign. So rev-vdW-DF2 missed our pass mark (0.2 eV and 25%, with differences under 50% off and 85% right in sign). Trends between faces are barely tested. No measured case had a halogen, a precursor or a large ligand, or was on Mo or a compound.", "In all 26 whole reactions that were checked against tabulated enthalpies (of metal halides, carbonyls and RuO₄), all four methods put the way from the gaseous precursor to the film too far uphill, by a mean 1.6 to 1.9 eV a molecule (47% to 57% of the mean size). Their spread doesn't show this error, and how it's shared among the steps is unknown.", "That check is of clean faces. Among spectators only two values were checked, water's binding among O on Ru and CO's barrier to burning among O on Rh (with 0.44 of a layer, against the measured 0.5), and the mean absolute error was 0.18 eV (20% of the mean size) in rev-vdW-DF2, 0.33 (37%) in r²SCAN+rVV10, 0.18 (21%) in optB88-vdW and 0.27 (30%) in RPBE. These are too few for a pass.", "A lower arrangement may exist. A fragment that is no step's reactant has seldom had such a start.", "Of 161 random states and tops on covered faces, a search twice as long from another seed found one lower by over 0.1 eV for 29 (18%), by 1.12 eV at most, and only a higher one for 25. It found one for 1 of the 2 that had none.", "In 14 random cases with no spin in the narrower cells, VASP's r²SCAN+rVV10 gave the saddles' heights over their two ends within 0.008 eV of this program's on average (1.0% of their mean size), and 0.04 eV at worst."], "search": "The learned potential PET-MAD relaxed 56 starts, and then 32 changes to the lowest. The starts brought the free molecule down onto the layer or into a hole in it, or took its poses from the clean face, so a lower form may lie behind a barrier. Another learned potential relaxed the lowest again. DFT relaxed 6 of the proposed structures.", "reaction": "NiCp(NO)(g) → NiCp(NO)*", "its_energy_eV": {"covered": {"rev-vdW-DF2": -1.87, "r²SCAN+rVV10": -2.25, "optB88-vdW": -2.03, "RPBE": -0.24, "range": "2.01 eV, 126% of their mean size (0.38 eV without RPBE)", "signs": "agree"}, "clean": {"rev-vdW-DF2": -2.1, "r²SCAN+rVV10": -2.5, "optB88-vdW": -2.23, "RPBE": -0.57}}, "rise_from_the_clean_face_eV": {"rev-vdW-DF2": 0.23, "r²SCAN+rVV10": 0.25, "optB88-vdW": 0.2, "RPBE": 0.33, "range": "0.13 eV, 51% of their mean size (0.05 eV without RPBE)", "signs": "agree"}, "entrance": "PET-MAD pressed the molecule through the layer onto the slab and lifted it off in several ways, and DFT relaxed only the highest point of the lowest one or two, with the height of its centre held and springs that keep its bonds from stretching far, which can raise it. A point whose layer then moved by over 0.8 Å is passed over, so the easiest way in may be lower. It lay 3.2 Å from the slab, and at -0.18 eV against the free molecule in rev-vdW-DF2. So no clear barrier over the gas was seen, but the potential may hide one further in.", "in_rev-vdW-DF2": {"bonded": "Ni to 2 Al and 2 Ni; N to 2 Al and 1 Ni; O to 1 Al", "bonded_on_the_clean_face": "Ni to 1 Al and 2 Ni; N to 2 Al and 1 Ni; O to 1 Al", "bonds_to_the_slab_Å": {"Ni1–Al(s)": [2.5, 2.97], "Ni1–Ni(s)": [2.54, 2.67], "N12–Al(s)": [1.86, 2.33], "N12–Ni(s)": [1.9], "O13–Al(s)": [1.84]}, "own_bonds_Å": {"Ni1–C2": 2.16, "Ni1–C4": 2.11, "C2–C4": 1.43, "Ni1–C6": 2.11, "C4–C6": 1.43, "Ni1–C8": 2.1, "C6–C8": 1.43, "Ni1–C10": 2.15, "C2–C10": 1.42, "C8–C10": 1.44, "Ni1–N12": 1.83, "N12–O13": 1.41}, "bader_charge_e": -1.66, "bader_charges_e": {"Ni1": 0.25, "C2": -0.08, "C4": -0.08, "C6": -0.1, "C8": -0.12, "C10": -0.1, "N12": -0.88, "O13": -0.85}, "work_function_eV": {"the_layer_alone": 4.58, "with_it": 4.29}, "to_the_nearest_spectators_Å": ["H11–H(l) 2.39", "H11–H(l) 2.60", "N12–H(l) 2.66"], "structure_Å": "Ni1 0.00 0.00 1.87; C2 -0.94 -0.29 3.79; H3 -1.64 -1.09 4.00; C4 0.49 -0.38 3.88; H5 1.04 -1.26 4.17; C6 1.05 0.87 3.47; H7 2.10 1.12 3.44; C8 -0.04 1.71 3.08; H9 0.05 2.75 2.75; C10 -1.27 1.00 3.29; H11 -2.26 1.38 3.10; N12 0.54 -1.60 1.15; O13 0.42 -2.86 1.79; Al(s) 1.85 -1.22 -0.11; Al(s) -1.25 1.08 0.00; Ni(s) -0.82 -1.32 -0.14; Ni(s) 1.22 1.24 -0.15; Al(s) 0.20 -3.68 0.16; H(l) -2.55 2.25 0.89; H(l) -3.47 0.09 1.19; H(l) -2.00 -2.32 0.81"}, "run_times": ["a search for a fragment's layers with the learned potential PET-MAD (86 atoms): 990 s on 16 vCPUs (AMD EPYC).", "anneals by molecular dynamics, and relaxations with a learned potential, and not DFT (74 atoms): 138 s on one shared H100.", "relaxations with a learned potential, and not DFT, 2 runs (74 to 87 atoms): 1 to 2 s each on one shared H100.", "rev-vdW-DF2 relaxation of a slab in our DFT code, 11 runs (74 to 87 atoms): 25 to 706 s each on 16 vCPUs (AMD EPYC, Intel Xeon).", "rev-vdW-DF2 single point on a slab in our DFT code, with a search for lower electronic states, 8 runs (74 to 87 atoms): 16 to 305 s each on 16 vCPUs (AMD EPYC, Intel Xeon).", "a search for a fragment's poses with the learned potential PET-MAD (77 atoms): 997 s on 16 vCPUs (AMD EPYC).", "a search for a fragment's poses among spectators with the learned potential PET-MAD (87 atoms): 816 s on 16 vCPUs (AMD EPYC).", "r²SCAN+rVV10 single point on a slab in our DFT code, with a search for lower electronic states, 4 runs (74 to 87 atoms): 84 to 185 s each on 16 vCPUs (AMD EPYC, Intel Xeon).", "optB88-vdW single point on a slab in our DFT code, with a search for lower electronic states, 4 runs (74 to 87 atoms): 30 to 90 s each on 16 vCPUs (AMD EPYC, Intel Xeon).", "RPBE single point on a slab in our DFT code, with a search for lower electronic states, 4 runs (74 to 87 atoms): 28 to 31 s each on 16 vCPUs (AMD EPYC, Intel Xeon).", "rev-vdW-DF2 force constants of an adsorbate by finite differences in our DFT code, 3 runs (87 atoms): 215 to 1,810 s each on 16 vCPUs (AMD EPYC, Intel Xeon).", "rev-vdW-DF2 relaxation with a molecule's height held in our DFT code, with the learned potential PET-MAD choosing the steps, 2 runs (87 atoms): 118 to 886 s each on 16 vCPUs (AMD EPYC, Intel Xeon)."]}